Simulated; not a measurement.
{"formula": "InGaF6", "space_group": "R-3", "property": "large polarons", "method": {"name": "r²SCAN, by Fröhlich's model and Feynman's solution of it, from the band masses, the Born charges and the vibrations at Γ", "program": "dft", "known_error": "In our tests on six simple semiconductors and halides, the electrons' coupling lay within 20% of the value that follows from measurements in five (listed by Devreese, arXiv:cond-mat/0004497) and was half of it in CuCl (whose measured phonon we took from memory), and holes, edges of d or f bands and compounds of Pb, Bi or Po weren't tested."}, "notes": ["Spin–orbit coupling is left out. Where an edge is made of the levels of In, other than s levels, it can change that carrier's mass severalfold, and the other values change with the mass.", "Masses are in electron masses, at the polar phonons' energy from each band edge, and α is the Fröhlich coupling. The model leaves out short-range forces, which can trap a carrier whatever its α.", "Here k is in the reciprocal vectors of the cell that is given.", "The remaining notes are on the crystal's structure and ground state.", "The gap of a halide in r²SCAN is typically 25 to 35% too narrow, by our tests."], "values": {"electron_frohlich_coupling": 3.39, "electron_polaron_binding_meV": 177, "electron_polaron_mass_m_e": 1.1, "hole_frohlich_coupling": null, "hole_polaron_binding_meV": null, "hole_polaron_mass_m_e": null, "mean_longitudinal_polar_phonon_meV": 50}, "structure": {"cell": {"a": 5.102, "c": 13.812}, "sites": [["In", "3a", 0, 0, 0], ["Ga", "3b", 0, 0, 0.5], ["F", "18f", 0.0191, 0.3793, 0.246]], "relaxed_in": "r²SCAN", "starting_structure": "a calculated one from the Alexandria database"}, "ground_state": {"method": "r²SCAN", "program": "dft", "energy_above_hull_meV_per_atom": 0, "magnetic_order": "none"}, "notes_on_the_results": {"notes": ["ε∞ is 2.24 and ε₀ is 5.99, and 1/ε∞ − 1/ε₀, as a mean over directions, is 0.279. The longitudinal polar modes that screen most lie between 26 and 78 meV.", "Electrons, at Γ: the conductivity mass is 0.51, and α uses ⟨√m⟩² = 0.51. Summed over the polar modes, α is 3.39, and with a mean phonon of 50 meV the length √(ħ/2mω) is 12.2 Å. The polaron is bound by 177 meV, and its mass is 1.1.", "Holes, at the zone-boundary point k = (0, 0.5, 1): the conductivity mass is 3.6, and α uses ⟨√m⟩² = 3.8. Summed over the polar modes, α is 9.24, and with a mean phonon of 50 meV the length √(ħ/2mω) is 4.5 Å. The polaron is bound by 596 meV, and its mass is 380. By direction and band, the masses run from about 2.5 to 7.8 or more, so one mass stands for them only roughly. The polaron's binding and mass are unsure, since so strongly coupled a carrier may well trap itself and hop, which a large polaron's model doesn't describe. None of these numbers for the holes counts as a value, since in r²SCAN another valley at a point near k = (0.13, 0.12, 0), or a flat stretch of the band, lies within 0.05 eV of their edge, and the model leaves that out."]}, "run_times": {"this_property": ["r²SCAN DFPT Γ-point phonons, permittivity and Born charges with their ground state (8 atoms, 98 k-points, further k-points of its own for the field's response): 12 s on 16 vCPUs (AMD EPYC).", "r²SCAN single point with band energies, 5 runs (8 atoms, 98 k-points): from 4 s (bands at 15 k-points) to 13 s (bands at 189 k-points) on 4 vCPUs (AMD EPYC), summing to 34 s.", "Together these used 5.5 vCPU-minutes."]}}